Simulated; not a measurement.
{"series": "addition to dangling bonds, as the cover of the other sites changes (reaction: SnCl₂(g) → SnCl₂*; crystal: Ge; face: (001)-2×1; at the two atoms of one dimer (bare Ge and bare Ge))", "what_changes": "the cover of the other sites", "about": "These values are gathered from the members' own records, and the series may have further members that aren't given here. A pair of members is compared in the methods that have both. The methods disagree on it if two put it in opposite orders, each by more than any stated margin, and it's otherwise too close to tell if one is within that margin. Signs are counted likewise. A percentage is null where the mean size is within the margin. Agreement between methods doesn't show that they're right.", "quantities": [{"quantity": "the reaction energy, in eV", "methods_and_checks": [{"for": ["Cl", "H"], "about": "Plane-wave PAW DFT on slabs in the DFT code, with no zero-point terms. A learned potential proposed the structures, r²SCAN+rVV10 converged them, and any other method is a single point on those. This sort of step missed our check against measurements. Against the measured activation energy of acetylene's sticking on Si(001), with zero-point terms added and the lowest of our mechanisms, r²SCAN+rVV10 was 0.50 eV too low (311% of its size). On the same structures the error was 0.48 eV (302%) in HSE06-D3(BJ), 0.41 eV (255%) in rev-vdW-DF2, 0.01 eV (6%) in RPBE. An apparent activation energy of sticking is only a rough measure of the saddle's energy from the gas. RPBE has no dispersion term, so can put a state that dispersion binds, as it does a large adsorbed molecule, far too high. The methods' agreement is therefore also counted without it. A value “on a cluster” is a hybrid's on the slab, corrected to the named method on a cluster that is cut from it, and so isn't independent of that hybrid's."}, {"for": ["none"], "about": "Plane-wave PAW DFT on slabs in the DFT code, with no zero-point terms. A learned potential proposed the structures, r²SCAN+rVV10 converged them, and any other method is a single point on those. This sort of step missed our check against measurements. Against the measured activation energy of acetylene's sticking on Si(001), with zero-point terms added and the lowest of our mechanisms, r²SCAN+rVV10 was 0.50 eV too low (311% of its size). On the same structures the error was 0.48 eV (302%) in HSE06-D3(BJ), 0.41 eV (255%) in rev-vdW-DF2, 0.01 eV (6%) in RPBE. An apparent activation energy of sticking is only a rough measure of the saddle's energy from the gas. RPBE has no dispersion term, so can put a state that dispersion binds, as it does a large adsorbed molecule, far too high. The methods' agreement is therefore also counted without it."}], "members": [{"member": "Cl", "r²SCAN+rVV10": -1.01, "HSE06-D3(BJ)": -1.06, "rev-vdW-DF2": -0.51, "RPBE": 0.18, "ωB97M-V on a cluster": -0.76}, {"member": "H", "note": "Its own record lists a doubt.", "r²SCAN+rVV10": -1.29, "HSE06-D3(BJ)": -1.36, "rev-vdW-DF2": -0.84, "RPBE": -0.33, "ωB97M-V on a cluster": -1.09}, {"member": "none", "r²SCAN+rVV10": -1.16, "HSE06-D3(BJ)": -1.23, "rev-vdW-DF2": -0.8, "RPBE": -0.28}], "agreement": {"margin": 0.03, "all methods but RPBE and ωB97M-V on a cluster": {"on_each_member's_sign": {"agree": 3, "disagree": 0}, "on_each_pair's_order": {"agree": 3, "disagree": 0}}, "all methods": {"on_each_member's_sign": {"agree": 2, "disagree": 1}, "on_each_pair's_order": {"agree": 3, "disagree": 0}}, "HSE06-D3(BJ) against r²SCAN+rVV10": {"on_each_member's_sign": {"agree": 3, "disagree": 0}, "on_each_pair's_order": {"agree": 3, "disagree": 0}, "mean_difference": -0.0633, "mean_absolute_difference_as_percent_of_the_mean_size": 5.5, "mean_absolute_difference_in_changes_between_members_as_percent_of_their_mean_size": 7.1}, "rev-vdW-DF2 against r²SCAN+rVV10": {"on_each_member's_sign": {"agree": 3, "disagree": 0}, "on_each_pair's_order": {"agree": 3, "disagree": 0}, "mean_difference": 0.437, "mean_absolute_difference_as_percent_of_the_mean_size": 37.9, "mean_absolute_difference_in_changes_between_members_as_percent_of_their_mean_size": 50.0}, "RPBE against r²SCAN+rVV10": {"on_each_member's_sign": {"agree": 2, "disagree": 1}, "on_each_pair's_order": {"agree": 3, "disagree": 0}, "mean_difference": 1.01, "mean_absolute_difference_as_percent_of_the_mean_size": 87.6, "mean_absolute_difference_in_changes_between_members_as_percent_of_their_mean_size": 110.7}, "ωB97M-V on a cluster against r²SCAN+rVV10": {"on_each_member's_sign": {"agree": 2, "disagree": 0}, "on_each_pair's_order": {"agree": 1, "disagree": 0}, "mean_difference": 0.225, "mean_absolute_difference_as_percent_of_the_mean_size": 19.6, "mean_absolute_difference_in_changes_between_members_as_percent_of_their_mean_size": 17.9}}}]}